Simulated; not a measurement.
{"formula": "PbBiO2Cl", "space_group": "Cmcm", "property": "relaxed structure and ground state", "method": {"name": "MS2", "program": "VASP 6.6.1", "in_general": "The crystal is relaxed with density functional theory in VASP, a plane-wave PAW code, using MS2, a meta-GGA functional, with spin. DFT starts from a learned potential's guess (PET-MAD or PET-OMat) where that lies near the starting structure, and from the starting structure too where the guess goes far. A few collinear magnetic orders are tried wherever a moment survives, and the relaxation keeps the starting symmetry unless such an order lowers it. All this is at 0 K, for perfectly ordered crystals, without zero-point energy, spin–orbit coupling, a Hubbard U or long-range dispersion forces. VASP gives the energies, forces and stresses, and our own optimiser moves the atoms and the cell, with the stress corrected for the finite cutoff. In our tests, runs on one structure settled in states up to 0.17 eV per atom apart, and volumes were up to 8% too small.", "caveats": ["Spin–orbit coupling, which is left out, may narrow this gap. In our tests on 266 insulators with bismuth, pooled over methods from PBE and r²SCAN to hybrids and G₀W₀, it took 0.45 eV off the gap in the median, and up to 1.7."]}, "structure": {"cell": {"a": 5.63, "b": 12.319, "c": 5.581}, "sites": [["Pb", "4c", 0, 0.1076, 0.25], ["Bi", "4c", 0, 0.4101, 0.25], ["O", "8e", 0.2625, 0, 0], ["Cl", "4c", 0, 0.7547, 0.25]], "relaxed_in": "MS2", "starting_structure": "a measured one from the Crystallography Open Database", "before_relaxation": {"space_group": "Cmcm", "cell": {"a": 5.627, "b": 12.425, "c": 5.575}, "sites": [["Pb", "4c", 0, 0.115, 0.25], ["Bi", "4c", 0, 0.41, 0.25], ["O", "8e", 0.25, 0, 0], ["Cl", "4c", 0, 0.75, 0.25]]}}, "values": {"volume_Å3_per_atom": 19.35, "density_g_per_cm3": 8.3, "formation_energy_eV_per_atom": -1.282, "band_gap_eV": 2.1, "least_direct_gap_eV": 2.13, "magnetic_order": "none"}, "measured": ["Measured at an unlisted temperature: a = 5.627 Å, b = 12.425 Å and c = 5.575 Å (Arkiv for Mineralogi och Geologi 2, 565, 1960; COD 9012425). The relaxed volume is 0.7% smaller. In the measured cell, the relaxed fractional coordinates put every atom within 0.10 Å of its measured place."], "notes_on_the_results": {"notes": ["Relaxed PbBiO₂Cl: space group Cmcm, 10 atoms in the primitive cell, 19.35 Å³ per atom, 8.30 g/cm³", "Neighbours: Pb has 4 O at 2.43 Å and 4 Cl (2 at 3.27 and 2 at 3.35 Å). Bi has 4 O at 2.23 Å [BiO₄, all to one side, with angles of 74, 78 and 120°]. O has 2 Bi at 2.23 Å and 2 Pb at 2.43 Å. Cl has 4 Pb (2 at 3.27 and 2 at 3.35 Å). The shortest Bi–Bi distance is 3.56 Å, Pb–Bi 3.72 Å and Pb–Pb 3.85 Å.", "Formation energy: −1.282 eV per atom, from fcc Pb (space group Fm-3m), rhombohedral Bi (space group R-3m), O₂ molecules and Cl₂ molecules.", "Magnetism: no moments survive from a start with parallel spins.", "Band gap (MS2): 2.10 eV, indirect, from a point near k = (0.12, 0, 0.16) to Γ. At their nearest, the two edges' k-points lie 0.22 Å⁻¹ apart. The least direct gap is 2.13 eV, at Γ. Spin–orbit coupling, which is left out, may narrow this gap. In our tests on 266 insulators with bismuth, pooled over methods from PBE and r²SCAN to hybrids and G₀W₀, it took 0.45 eV off the gap in the median, and up to 1.7. Here k is in the reciprocal axes of the conventional cell."]}, "run_times": {"this_calculation": ["VASP, MS2 single point (10 atoms, 36 k-points, spin-polarised, light settings): 2.7 min on 4 vCPUs (AMD EPYC).", "The learned potential PET-OMat, finite-difference Hessian to precondition DFT's relaxation, 2 runs (10 atoms): 8 to 10 s each on 4 vCPUs (AMD EPYC).", "VASP, MS2 relaxation (10 atoms, 36 k-points, 4 steps): 5.9 min on 4 vCPUs (Intel Xeon).", "VASP, MS2 relaxation (10 atoms, 120 k-points, 3 steps): 3.8 min on 16 vCPUs (AMD EPYC).", "VASP, MS2 single point with band energies (10 atoms, 48 k-points, bands at 92 k-points): 9.8 min on 4 vCPUs (Intel Xeon).", "Together these used 2.3 vCPU-hours."]}}